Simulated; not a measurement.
{"formula": "GdRe4Si2", "space_group": "Pnnm", "property": "vacancy", "of": {"defect": "Si vacancy", "charge": 0}, "method": {"name": "r²SCAN supercell, relaxed in a fixed cell", "program": "dft", "known_error": "In 25 pure metals the vacancy's energy was 0.3 eV from the measured one on average and up to 1.1 eV off; no alloy or metallic compound was checked, and of magnetic compounds only two oxides, whose O vacancies were 0.3 and 0.9 eV too high."}, "notes": ["It is in an antiferromagnetic supercell of 84 atoms that repeats every 10.9 Å.", "In the compound the chemical potential of Si is at most its element's, and wherever it is lower, the vacancy costs less by as much.", "The values leave out spin–orbit coupling.", "The remaining notes are on the crystal's structure and ground state.", "r²SCAN can choose the wrong magnetic order in a metal."], "caution": "The crystal's structure or ground state is in some doubt; see the notes after the results.", "values": {"formation_energy_with_its_atom_put_in_its_element_eV": 3.99, "the_same_with_no_atom_moved_eV": 4.3, "element_as": "Si (space group Fd-3m)", "change_of_net_moment_muB": 0.1}, "structure": {"cell": {"a": 7.13, "b": 7.614, "c": 4.144}, "sites": [["Gd", "2a", 0, 0, 0], ["Re", "4g", 0.1541, 0.3946, 0], ["Re", "4g", 0.4193, 0.1598, 0], ["Si", "4g", 0.2763, 0.6952, 0]], "relaxed_in": "r²SCAN", "starting_structure": "a calculated one from the Materials Project"}, "ground_state": {"method": "r²SCAN", "program": "dft", "energy_above_hull_meV_per_atom": 0, "magnetic_order": "antiferromagnetic", "kind_of_order_is_decided_in_this_method": false}, "notes_on_the_results": {"notes": ["Relaxing moves the nearest atoms: 6 Re by between 0.06 Å inwards and 0.11 Å outwards.", "A learned potential (PET-OMat) gave DFT its first guess, and found no other low minimum by pushing the atoms around this vacancy.", "The remaining notes are on the crystal's structure and ground state.", "The crystal's relaxation began in space group P4_2/mnm with 14 atoms in the primitive cell, and didn't keep that symmetry.", "The magnetic order is undecided, since the lowest states are too close to rank with confidence.", "The pattern of the opposed spins is in doubt, since the order that was lowest in rougher runs seems to lack a change of structure by which the ground state gained."]}, "run_times": {"this_property": ["The learned potential PET-OMat, relaxations of a supercell with a vacancy (83 atoms, 1 defect position): 54 s on 16 vCPUs (AMD EPYC).", "r²SCAN relaxation in a fixed cell, 2 runs (12 k-points, spin-polarised): 3.1 min (84 atoms, 5 steps) and 6.4 min (83 atoms, 6 steps) on 16 vCPUs (AMD EPYC).", "r²SCAN single point, 3 runs (spin-polarised): from 16 s (28 atoms, 36 k-points) to 5.2 min (28 atoms, 360 k-points) on 16 vCPUs (AMD EPYC), summing to 9.0 min.", "r²SCAN single point (83 atoms, 120 k-points, spin-polarised): 17 min on 32 vCPUs (Intel Xeon).", "Together these used 14 vCPU-hours.", "Its runs, timed or not, include those on the perfect crystal, but not any shared ones behind its element's energy."]}}